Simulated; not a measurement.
{"formula": "PdSb3Se6", "space_group": "P2_1/m", "property": "relaxed structure and formation energy", "method": {"name": "r²SCAN+rVV10", "program": "dft", "known_error": "On layered crystals in our tests, it missed measured formation enthalpies by 0.08 eV per atom and volumes by 1.9% on average. Its competing phases and elements may have used any of our builds. Put on one zero, their energies agreed within 0.13 meV per atom in nine of ten, but about one magnetic run in fifty ended in another state."}, "notes": ["The values with spin–orbit coupling rest on a further run, with no atom moved. All the others leave it out.", "The hull is built from a list of measured and predicted phases of these elements, in the same method. Most of those were relaxed by a learned potential and then loosely by DFT, which in a few left the potential's cell as it was.", "In our tests the cohesive energies of 22 transition metals missed by 0.4 eV per atom on average, and a compound carries its elements' errors in proportion.", "The states at the Fermi level are averaged over about 0.1 eV.", "A label such as Sb1 counts that element's sites, in the structure's order.", "The formation energy is relative to fcc Pd (ferromagnetic in r²SCAN+rVV10, unlike the real metal; the moments lower that metal by about 10 meV per Pd atom), rhombohedral Sb and trigonal Se.", "Our list of phases has no other structure of this formula, so none was compared."], "caution": "Some of these results are doubtful; see the notes after them.", "values": {"formation_energy_eV_per_atom": -0.246, "energy_above_hull_meV_per_atom": 61, "cohesive_energy_eV_per_atom": 3.15, "band_gap_eV": 0.0, "states_at_fermi_level_per_eV_per_atom": 0.23, "unenhanced_sommerfeld_coefficient_mJ_per_K2_per_mol_of_atoms": 0.54, "density_g_per_cm3": 5.88, "volume_Å3_per_atom": 26.7, "magnetic_order": "none", "formation_energy_with_spin_orbit_eV_per_atom": -0.24, "band_gap_with_spin_orbit_eV": 0.0, "states_at_fermi_level_with_spin_orbit_per_eV_per_atom": 0.23, "dimensions_of_bonding": 2, "is_polar": false, "nearest_neighbours_Å": {"Pd–Se": 2.52, "Sb–Se": 2.6}, "neighbours": {"Pd": "6 Se at 2.52 to 2.69 Å [PdSe₆ octahedron, angles 81 to 100°]", "Sb1": "5 Se (1 at 2.60, 2 at 2.65 and 2 at 3.30 Å) [SbSe₃ trigonal pyramid; 1 more Se at 3.92 Å]", "Sb2": "5 Se (1 at 2.64, 2 at 2.81 and 2 at 2.91 Å)", "Sb3": "6 Se (3 at 2.63 to 2.65 and 3 at 3.09 to 3.40 Å)", "Se1": "3 Pd (2 at 2.52 and 1 at 2.62 Å) and 2 Sb at 3.09 Å", "Se2": "3 Sb (1 at 2.64 and 2 at 2.81 Å)", "Se3": "3 Sb (2 at 2.63 and 1 at 3.40 Å, the nearest two 94° apart)", "Se4": "2 Pd at 2.57 Å and 1 Sb at 2.65 Å", "Se5": "5 Sb (1 at 2.60, 2 at 2.91 and 2 at 3.30 Å)", "Se6": "2 Sb at 2.65 Å and 1 Pd at 2.69 Å"}, "shortest_distances_of_other_pairs_Å": {"Pd–Pd": 3.68, "Pd–Sb": 3.75, "Sb–Sb": 3.85}, "lowest_mixture_of_other_formulas": [{"formula": "Sb2Se3", "space_group": "Pnma", "share_of_atoms": 0.7, "formation_energy_eV_per_atom": -0.289, "structure_is_from": "the Materials Project"}, {"formula": "PdSe2", "space_group": "P-3m1", "share_of_atoms": 0.24, "formation_energy_eV_per_atom": -0.323, "structure_is_by_analogy": true}, {"formula": "PdSbSe", "space_group": "P2_13", "share_of_atoms": 0.06, "formation_energy_eV_per_atom": -0.452, "structure_is_from": "the Materials Project"}], "energy_above_that_mixture_meV_per_atom": 61}, "structure": {"cell": {"a": 9.79, "b": 3.852, "c": 15.046, "beta": 109.73}, "sites": [["Pd", "2e", 0.0619, 0.25, 0.1105], ["Sb", "2e", 0.1008, 0.25, 0.6435], ["Sb", "2e", 0.3258, 0.25, 0.4147], ["Sb", "2e", 0.6433, 0.25, 0.9398], ["Se", "2e", 0.1107, 0.25, 0.95], ["Se", "2e", 0.4722, 0.25, 0.5975], ["Se", "2e", 0.5436, 0.25, 0.1355], ["Se", "2e", 0.7682, 0.25, 0.8089], ["Se", "2e", 0.8409, 0.25, 0.5185], ["Se", "2e", 0.9407, 0.25, 0.2469]], "relaxed_in": "r²SCAN+rVV10", "before_relaxation": {"source": "a calculated one from the Alexandria database", "space_group": "P2_1/m", "cell": {"a": 10.099, "b": 3.989, "c": 14.002, "beta": 101.87}, "sites": [["Pd", "2e", 0.0188, 0.25, 0.1191], ["Sb", "2e", 0.105, 0.25, 0.6207], ["Sb", "2e", 0.3678, 0.25, 0.388], ["Sb", "2e", 0.6562, 0.25, 0.9138], ["Se", "2e", 0.1259, 0.25, 0.9727], ["Se", "2e", 0.4379, 0.25, 0.5941], ["Se", "2e", 0.4841, 0.25, 0.1918], ["Se", "2e", 0.8328, 0.25, 0.7996], ["Se", "2e", 0.8423, 0.25, 0.5422], ["Se", "2e", 0.8691, 0.25, 0.2423]]}}, "notes_on_the_results": {"notes": ["DFT reaches this structure both by itself and after a learned potential has taken the relaxation's first steps. No distortion of lower symmetry was looked for, except any that an order of spins or orbitals brings, so the crystal may be unstable against one.", "The crystal's relaxation moved far from the starting structure.", "Through its 6 Se, Pd shares edges with 4 Pd and 3 Sb, and corners with 4 Sb. Through its 5 Se, Sb1 shares edges with 5 Sb, and corners with 2 Pd and 4 Sb (Sb–Se–Sb 106 to 154°). Through its 5 Se, Sb2 shares edges with 5 Sb, and corners with 4 Sb (Sb–Se–Sb 106 to 154°). Through its 6 Se, Sb3 shares edges with 3 Pd and 4 Sb, and corners with 2 Pd.", "The strongest bonds, judged by their lengths, form layers, and the shortest contact between those is Sb–Se at 3.30 Å.", "The PdSe₂ in the mixture lies 9 meV per atom below a measured form, which is in space group Pbca (COD 1539273).", "No lower state came from starting with parallel or opposed spins.", "It has no gap, as the valence and conduction bands overlap, by at least 0.66 eV.", "With spin–orbit coupling it has no gap, as the valence and conduction bands overlap by at least 0.65 eV. Without it there is none, as they overlap by at least 0.66 eV. The two overlaps come from different k-points, so a change in them needn't all be the coupling's."]}, "run_times": {"relaxation_and_ground_state": ["The learned potential PET-MAD, first guess at the structure, which DFT may not use (20 atoms): 15 s on 4 vCPUs (Intel Xeon).", "r²SCAN+rVV10 single point, 11 runs: from 9 s (20 atoms, 60 k-points, light settings) to 36 s (40 atoms, 30 k-points, spin-polarised, light settings) on 16 vCPUs (AMD EPYC), summing to 3.4 min.", "r²SCAN+rVV10 relaxation, 6 runs (20 atoms): from 17 s (72 k-points, 2 steps) to 3.6 min (72 k-points, spin-polarised, 22 steps) on 16 vCPUs, summing to 9.8 min.", "r²SCAN+rVV10 single point with band energies, 3 runs (20 atoms, 84 k-points): from 17 s (bands at 17 k-points) to 36 s (bands at 156 k-points) on 16 vCPUs (AMD EPYC), summing to 76 s.", "r²SCAN+rVV10 single point with density of states (20 atoms, 36 k-points, 288-point k-mesh for the density of states): 27 s on 16 vCPUs (AMD EPYC).", "r²SCAN+rVV10+SOC single point with density of states (20 atoms, 36 k-points, 288-point k-mesh for the density of states): 74 s on 16 vCPUs (AMD EPYC).", "r²SCAN+rVV10+SOC single point with band energies (20 atoms, 36 k-points, bands at 13 k-points): 41 s on 16 vCPUs (AMD EPYC).", "Together these used 4.5 vCPU-hours."]}}